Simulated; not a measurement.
{"formula": "Ca5Se4S", "space_group": "Immm", "property": "band gap under pressure", "method": {"name": "r²SCAN+rVV10, from cells of slightly less and more volume with the shape and atoms relaxed, at 0 K", "program": "dft", "known_error": "In our tests of r²SCAN on nine mostly stiff crystals without moments, the gap's dE/d ln V was on average 1.0 eV from the measured one and its dE/dP 7 meV per GPa, though a soft crystal's error per GPa can be many times that."}, "notes": ["The remaining notes are on the crystal's structure and ground state.", "The gap in r²SCAN+rVV10 is typically 20 to 30% too narrow, by our tests."], "structure": {"cell": {"a": 4.141, "b": 5.866, "c": 20.731}, "sites": [["Ca", "2a", 0, 0, 0], ["Ca", "4i", 0, 0, 0.2008], ["Ca", "4i", 0, 0, 0.4041], ["Se", "4j", 0.5, 0, 0.0995], ["Se", "4j", 0.5, 0, 0.3017], ["S", "2d", 0.5, 0, 0.5]], "relaxed_in": "r²SCAN+rVV10", "starting_structure": "a calculated one from the Alexandria database"}, "values": {"gap_slope_with_pressure_meV_per_GPa": -43.8, "gap_slope_with_log_volume_eV": 2.43, "least_direct_gap_slope_with_log_volume_eV": 2.04, "hydrostatic_bulk_modulus_GPa": 55.5}, "ground_state": {"method": "r²SCAN+rVV10", "program": "dft", "energy_above_hull_meV_per_atom": 6, "band_gap_eV": 2.46, "magnetic_order": "none"}, "notes_on_the_results": {"notes": ["With 2% less and more volume (steps of 0.02 in ln V), and the shape and atoms relaxed, the pressure changes by +1.16 and −1.06 GPa, which is a bulk modulus of 55.5 GPa. Each 1% of volume changes a by 0.33%, b by 0.34% and c by 0.33%.", "The r²SCAN+rVV10 gap changes by −50 meV when squeezed and by +47 meV when stretched, so dE/d ln V is 2.43 eV and dE/dP is −43.8 meV per GPa.", "The least direct gap changes by −42 meV when squeezed and by +40 meV when stretched, so its dE/d ln V is 2.04 eV and its dE/dP is −36.8 meV per GPa."]}, "run_times": {"this_property": ["r²SCAN+rVV10 relaxation in a fixed cell, 6 runs (10 atoms, 160 k-points): from 10 s (1 step) to 13 s (2 steps) on 16 vCPUs (AMD EPYC), summing to 66 s.", "r²SCAN+rVV10 single point with band energies, 3 runs (10 atoms, 40 k-points, bands at 40 k-points): 19 to 21 s each on 4 vCPUs (AMD EPYC), summing to 60 s.", "Together these used 22 vCPU-minutes."]}}